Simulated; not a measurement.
{"material": "amorphous Zr₃₆La₂₆Si₂₆Hf₁₂ oxide", "nominal_atomic_percent": {"Hf": 4.18, "La": 9.06, "O": 65.16, "Si": 9.06, "Zr": 12.54}, "how_its_cells_were_made": "The learned potential PET-MAD-S 1.6 cooled 6 melts of about 100 atoms (starting temperature 4100 to 4500 K) at 91 to 98 K/ps, with its pressure corrected to DFT's, to 45% of their starting temperature, and then to 300 K in a few ps. VASP, in r²SCAN+rVV10 without spin, then relaxed each glass's atoms and volume at 0 K. Springs kept the hot anions from pairing. So fast a quench leaves more disorder than a real glass has, and the composition may really crystallise or unmix.", "cell": "Number 3 of 6. One cell's values scatter about the glass's.", "atoms_in_the_cell": {"Hf": 4, "La": 10, "O": 67, "Si": 9, "Zr": 13}, "structure": {"method": "A learned potential's quench, last relaxed in r²SCAN+rVV10 by our DFT code.", "cubic_cell_side_angstrom": 11.178, "positions_angstrom": {"Hf": [[6.83, 5.74, 5.84], [10.63, 9.16, 2.84], [0.12, 0.1, 10.97], [6.66, 3.23, 8.07]], "La": [[3.44, 6.04, 10.58], [1.15, 8.91, 8.15], [9.13, 3.39, 4.42], [5.33, 0.16, 2.27], [1.87, 3.51, 5.0], [9.34, 2.99, 10.8], [10.05, 5.95, 6.95], [4.66, 8.79, 8.21], [3.18, 2.51, 9.28], [6.95, 0.31, 9.61]], "O": [[6.02, 7.29, 4.55], [7.02, 9.34, 8.39], [4.01, 4.61, 3.48], [5.45, 2.47, 2.26], [8.47, 2.44, 8.54], [3.86, 2.74, 5.5], [9.66, 8.72, 4.57], [7.81, 7.7, 6.38], [10.78, 1.4, 9.48], [4.31, 4.37, 8.11], [5.54, 2.23, 9.49], [9.28, 4.88, 2.18], [3.49, 10.07, 3.51], [7.51, 5.24, 7.76], [9.57, 9.44, 7.44], [1.77, 6.89, 1.13], [10.99, 10.85, 4.1], [4.69, 10.74, 9.85], [2.71, 10.88, 7.72], [3.56, 10.03, 1.0], [4.46, 7.16, 1.35], [7.42, 2.03, 0.26], [10.85, 5.31, 11.13], [2.14, 1.64, 2.55], [2.03, 0.75, 5.25], [0.06, 1.94, 0.85], [0.22, 6.7, 9.15], [2.87, 8.9, 9.93], [3.05, 8.51, 6.11], [11.13, 9.33, 10.22], [9.28, 0.05, 0.23], [0.78, 5.74, 3.96], [10.46, 7.57, 1.57], [5.33, 10.2, 6.16], [2.16, 0.31, 10.49], [10.7, 3.76, 6.17], [8.67, 9.75, 2.4], [1.43, 4.07, 1.67], [8.43, 6.24, 0.09], [7.78, 10.48, 5.45], [6.51, 3.65, 6.08], [1.79, 4.48, 9.63], [1.5, 2.17, 7.37], [0.64, 10.41, 1.68], [0.24, 11.15, 7.02], [8.74, 5.48, 5.2], [10.46, 4.22, 8.8], [6.11, 1.12, 4.55], [4.05, 3.83, 11.06], [7.01, 4.27, 10.02], [8.8, 7.39, 8.8], [5.5, 7.03, 9.71], [8.53, 8.81, 11.05], [2.67, 5.51, 6.13], [6.54, 4.81, 3.98], [6.57, 1.11, 7.23], [6.77, 10.53, 0.69], [11.15, 2.8, 3.4], [5.1, 6.5, 6.77], [3.08, 6.8, 8.35], [9.42, 1.44, 6.03], [6.1, 9.59, 3.54], [6.57, 5.07, 1.41], [1.31, 8.58, 3.5], [3.58, 7.34, 3.72], [7.7, 7.08, 2.59], [0.45, 7.56, 6.37]], "Si": [[8.05, 5.82, 1.64], [3.78, 5.72, 7.34], [8.3, 10.07, 0.84], [6.45, 0.22, 5.88], [1.75, 0.62, 6.84], [0.34, 5.13, 9.66], [8.25, 8.56, 7.72], [3.31, 10.32, 10.58], [0.9, 2.6, 2.06]], "Zr": [[0.3, 5.69, 1.99], [1.73, 11.09, 3.46], [9.81, 10.63, 5.76], [2.93, 8.29, 1.97], [10.42, 2.26, 7.62], [7.2, 6.2, 9.59], [1.83, 7.15, 5.05], [5.89, 3.32, 0.41], [4.56, 8.89, 4.8], [5.31, 3.12, 4.32], [7.69, 8.52, 4.07], [10.09, 7.63, 10.71], [5.21, 6.05, 2.97]]}}, "density": {"method": "The volume that VASP's r²SCAN+rVV10 gave after the learned potential's quench.", "known_error": "It was 4% from the measured density (root mean square) in 45 oxide glasses and dense films.", "g_per_cm3": 5.48}, "thermal_conductivity": {"method": "Calculated by the harmonic theory of Allen and Feldman, in r²SCAN+rVV10 without spin, by our plane-wave PAW DFT code. That relaxed the cell's atoms again at its volume, to 0.003 eV/Å, and found its force constants by perturbation theory, at 500 eV and Γ. They were interpolated to 4×4×4 wavevectors, with the long-ranged forces of the Born charges. A mode's diffusivity sums its couplings to the others by the heat flux, and we gave that sum's delta function a Gaussian's standard deviation of 1.1 meV, which is four spacings of the lower half of the modes. The modes have Bose–Einstein statistics, and the structure is frozen at every temperature. Anharmonicity, the long free paths of sound waves, any electrons' heat and a film's interfaces are left out.", "known_error": "It usually reads low, and it failed its check on films. For about 55 bulk oxide glasses at room temperature, it gave a median 0.8 of the measured value, and 0.65 to 1.1 for eight in ten. About a quarter of those were measured as diffusivities, which we multiplied by our own heat capacities. For 19 oxide and nitride films the median was 0.8 too, but that range was 0.5 to 1.6, and it predicted the changes between one laboratory's films no better than assuming none. In–Zn and In–Ga–Zn oxides read 0.45 to 0.75, and no oxide of Hf or Zr could be checked. Other temperatures are nearly unchecked, and the cold values can be much lower still, as Si₃N₄'s was at 100 K.", "at_300_k_w_per_m_k": 0.75, "along_x_y_and_z_at_300_k_w_per_m_k": [0.729, 0.785, 0.736], "by_temperature_w_per_m_k": {"100 K": 0.387, "150 K": 0.527, "200 K": 0.628, "250 K": 0.699, "300 K": 0.75, "400 K": 0.815, "500 K": 0.852, "600 K": 0.874}}, "dielectric_response": {"method": "Perturbation theory in r²SCAN+rVV10 by our DFT code, on a shifted 2×2×2 mesh, with the ions' part from the harmonic modes at Γ. One soft mode can dominate that part in a cell.", "known_error": "These weren't themselves checked against measurements. In 356 oxide cells both constants were a median 2% above those of a method in VASP, whose static constant erred by about 25% against measured oxides. That one was 1.6 to 1.8 times too high for five of nine films with much La or Zr, and only 0.4 to 0.6 of the four highest measured constants, those of Nb₂O₅, SrTa₂O₆, LaLuO₃ and a bismuth borate.", "electronic_dielectric_constant": 3.87, "static_dielectric_constant": 17.2, "mean_born_charges_e": {"Hf": 4.92, "La": 4.18, "O": -2.33, "Si": 3.46, "Zr": 4.86}}, "run_times": ["r²SCAN+rVV10 relaxation, perturbation theory with a field and Allen–Feldman sums in our DFT code (103 atoms): 725 s on 16 vCPUs (AMD EPYC)."]}